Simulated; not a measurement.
{"formula": "Y8Rh5C12", "space_group": "C2/m", "property": "plasma frequency and Fermi velocity", "method": {"name": "r²SCAN", "program": "The DFT code and BoltzTraP2 26.3.1", "known_error": "In our tests on 28 metals, its plasma frequencies missed the measured ones by 13% in the median and were mostly too high, most of all in the magnets Fe and FeSn, at 1.7 and 2.6 times the measured."}, "notes": ["BoltzTraP2 interpolated the bands from 481 irreducible k-points. The sums over the Fermi surface are at 300 K, without spin–orbit coupling. The plasma frequency is Drude's, unscreened. All electrons are taken to have one mean free path λ, which isn't calculated. Correlations that make electrons heavier are left out."], "values": {"plasma_frequency_eV": 2.27, "rms_fermi_velocity_1e5_m_per_s": 3.92, "resistivity_times_mean_free_path_1e-16_ohm_m2": 39.9, "lowest_plasma_frequency_eV": 1.5, "highest_plasma_frequency_eV": 2.82, "resistivity_times_mean_free_path_along_best_axis_1e-16_ohm_m2": 27.2, "resistivity_times_mean_free_path_along_worst_axis_1e-16_ohm_m2": 74.8}, "structure": {"cell": {"a": 27.878, "b": 3.559, "c": 7.392, "beta": 93.52}, "sites": [["Y", "4i", 0.2937, 0, 0.8809], ["Y", "4i", 0.3004, 0, 0.391], ["Y", "4i", 0.4122, 0, 0.1713], ["Y", "4i", 0.4536, 0, 0.7057], ["Rh", "2a", 0, 0, 0], ["Rh", "4i", 0.1091, 0, 0.4876], ["Rh", "4i", 0.117, 0, 0.1262], ["C", "4i", 0.0231, 0, 0.7557], ["C", "4i", 0.0482, 0, 0.6143], ["C", "4i", 0.1591, 0, 0.8833], ["C", "4i", 0.168, 0, 0.3466], ["C", "4i", 0.2069, 0, 0.8704], ["C", "4i", 0.2158, 0, 0.3673]], "relaxed_in": "r²SCAN", "starting_structure": "a calculated one from the Materials Project"}, "ground_state": {"method": "r²SCAN", "program": "dft", "energy_above_hull_meV_per_atom": 0, "magnetic_order": "none"}, "notes_on_the_results": {"notes": ["The plasma frequency is 2.82 eV along b, 2.29 at 2° from c and 1.50 at 2° from the normal to the bc plane, with a root mean square of 2.27.", "The resistivity times λ is 27.2 × 10⁻¹⁶ Ω m² along b, 39.8 at 7° from c and 74.8 at 7° from the normal to the bc plane, with a harmonic mean of 39.9."]}, "run_times": {"this_property": ["r²SCAN single point with band energies, 5 runs (25 atoms, 144 k-points): from 19 s (bands at 64 k-points) to 47 s (bands at 481 k-points) on 16 vCPUs (AMD EPYC), summing to 2.8 min.", "BoltzTraP2, band interpolation and Boltzmann transport, 3 runs (25 atoms, 7 bands): from 2 s (64 irreducible k-points) to 3 s (481 irreducible k-points) on 4 vCPUs (Intel Xeon), summing to 7 s.", "Together these used 45 vCPU-minutes."]}}